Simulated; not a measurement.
{"formula": "Ni12Al3As", "space_group": "P4/mmm", "property": "orbital make-up of the electronic states", "method": {"name": "r²SCAN, with Löwdin's projections of the states", "program": "our DFT code", "known_error": "In our tests on 61 crystals, our DFT code and VASP agreed within 0.05 eV on a centre and 1 point on a share nine times in ten, but another choice of orbitals often changes a share by 10 to 60% of itself, and typically moves a centre by 0.1 eV, or by 0.3 for an early metal's d and 0.7 for a metal's p."}, "notes": ["Our DFT code projects the states on free atoms' orbitals, made orthogonal by Löwdin's method, and our own script averages over energy, so counts and shares are approximate.", "A shell's centre is the mean energy of the middle 80% of its filled states, over all its element's atoms, and its marks are the means around their 10% and 90% points. Its count includes its share of the bonds, so a formally empty shell has one too.", "Energies are from the Fermi level, and states are counted down to −12 eV, or −17 for Al 3p, As 4s and As 4p. A shell may have gaps between its marks, so its centre is a mean and needn't be a level. Weight in a distant band can pull a mark far out, and the centre too.", "Densities of states are of both spins, and are converged to about 5%, except beside narrow peaks and in dips. Those at the Fermi level are averaged over about 0.1 eV, so beside a steep edge they take in its tail.", "The rest of the states lies in shells that aren't named, such as most elements' outer s, or in no orbital, as between the atoms. Most metals' empty p shells aren't projected on, so their neighbours' counts and shares take in part of that weight."], "caution": "The crystal's structure or ground state is in some doubt; see the notes after the results.", "values": {"filled_shells": {"Ni 3d": {"electrons_per_atom": 8.9, "centre_eV": -2.1, "lower_mark_eV": -4.0, "upper_mark_eV": -0.8}, "Al 3p": {"electrons_per_atom": 2.4, "centre_eV": -4.39, "lower_mark_eV": -7.5, "upper_mark_eV": -1.8}, "As 4s": {"electrons_per_atom": 1.7, "centre_eV": -12.58, "lower_mark_eV": -14.1, "upper_mark_eV": -4.5}, "As 4p": {"electrons_per_atom": 3.7, "centre_eV": -5.78, "lower_mark_eV": -7.9, "upper_mark_eV": -2.6}}, "states_at_the_fermi_level_per_eV_per_atom": 0.5, "mean_states_per_eV_per_atom_in_ranges_from_the_fermi_level": {"−1.5 to 0 eV": 1.8, "−0.3 to 0 eV": 0.52, "0 to 0.3 eV": 0.55, "0 to 1.5 eV": 0.44}, "shares_at_the_fermi_level_percent": {"Ni 3d": 87, "Al 3p": 4, "As 4p": 2, "the rest": 8}, "states_at_the_fermi_level_per_eV_per_atom_of_its_element": {"Ni 3d": 0.59, "Al 3p": 0.097, "As 4s": 0.008, "As 4p": 0.13}}, "structure": {"cell": {"a": 3.523, "c": 14.185}, "sites": [["Ni", "1a", 0, 0, 0], ["Ni", "1b", 0, 0, 0.5], ["Ni", "2g", 0, 0, 0.2501], ["Ni", "4i", 0, 0.5, 0.1243], ["Ni", "4i", 0, 0.5, 0.3741], ["Al", "1c", 0.5, 0.5, 0], ["Al", "2h", 0.5, 0.5, 0.2473], ["As", "1d", 0.5, 0.5, 0.5]], "relaxed_in": "r²SCAN", "starting_structure": "a calculated one from the Alexandria database"}, "ground_state": {"method": "r²SCAN", "program": "our DFT code", "energy_above_hull_meV_per_atom": 13, "magnetic_order": "antiferromagnetic", "kind_of_order_is_decided_in_this_method": false}, "notes_on_the_results": {"notes": ["Within 1.5 eV of the Fermi level the density of states, per eV and atom and averaged over about 0.1 eV, is highest (3.11) at −1.35 eV. It stays above half of that from −1.78 to −0.68 eV, which reaches beyond those 1.5 eV. Within 1.5 eV of the Fermi level it is lowest (0.33) at +1.45 eV.", "The remaining notes are on the crystal's structure and ground state.", "The magnetic order is undecided, since the lowest states are too close to rank with confidence. DFT often gives a metal weak moments that the real one lacks, so this one's may not be real."]}, "run_times": {"this_property": ["Our DFT code, r²SCAN single point with density of states (32 atoms, 300 k-points, 1,083-point k-mesh for the density of states, spin-polarised): 2.8 min on 16 vCPUs (AMD EPYC)."]}}